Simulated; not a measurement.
{"material": "Hf on 3C-SiC(110)", "family": "contacts to silicon carbide", "design": {"semiconductor": "3C-SiC", "face": "(110)", "contact": "Hf"}, "name": "Hf on 3C-SiC(110)", "semiconductor": "3C-SiC", "semiconductor_face": "(110)", "contact": "Hf", "contact_structure": "hcp", "contact_space_group": "P6_3/mmc", "spin": "none, so any magnetic order is left out", "terminating_element": null, "segregated_element": null, "method": "Periodic cells of alternating semiconductor and contact, each with two interfaces and its own orientation of the contact, which takes the strain. The learned potential PET-MAD chose each cell's endings and arrangement. Our DFT code then relaxed all but the semiconductor's middle in r²SCAN (PAW, 480 eV). A barrier joins r²SCAN's Fermi level to the bulk's HSE06 band edges through the electrostatic potential in that middle, with spin–orbit coupling in the valence edge. It and the interface energy are means of the cell's two interfaces. The interface energy is against the bulk semiconductor and the strained contact, whose strain energy is the learned potential's, at the chemical potentials given, which are in the middle of any range that is left free, and against the pure element for any added atoms. That with no reservoir has each cell at the potentials that favour it least, of those that the two crystals allow. A relaxation has settled once its forces are under 0.12 eV/Å and the next step promises under 0.03 eV, or once they are under 0.35 eV/Å and two steps have gained under 0.03 eV.", "check_against_measurements": {"summary": "This method failed its comparison with measurements on such contacts. Against 8 published barriers of cleanly laid or reacted contacts on bare 6H-SiC, it was 0.39 eV off (root mean square), and 0.18 eV too high on average. Seven more, on oxygen-covered 3C-SiC, were 0.71 eV too low. Over all 15, the difference between two contacts was 0.51 eV off, which is worse than the 0.41 eV of predicting none, and had the right sign in only 12 of 23 pairs that differ by 0.2 eV or more. Most compounds, and interface energies, are unchecked. The calculated gaps are 0.11 to 0.14 eV under the measured ones in Hara's thesis (Kyoto University). So these values are this method's, and aren't known to be a real contact's.", "properties": {}}, "notes": ["with one cell, the barrier is that of the arrangement found, and another search could give a different one", "every interface is clean and at 0 K; the search lets the outer 3 to 4 Å of each crystal mix, which for a reactive metal can take up most or all of the contact, as that may be only 11 Å thick", "the search is short and can miss the lowest arrangement, and the barriers have no image lowering or band bending", "the k-mesh is shifted to leave out the zone's centre, so states at a band's very edge aren't sampled; a negative barrier means that the Fermi level lies in the band, and its size is rough", "VASP supplied the band edges' small steps from the k-mesh to the true extrema, and the spin–orbit shift"], "caution": "Some of these results are doubtful; see the notes after them.", "electron_barrier_eV": 0.33, "hole_barrier_eV": 1.89, "hse06_band_gap_eV": 2.22, "interface_energy_J_per_m2": 0.54, "interface_energy_with_no_reservoir_J_per_m2": 0.54, "values_are": "means over the cells", "cells_without_a_result": 0, "barrier_standard_error_eV": 0.27, "barrier_standard_error_is": "from the 0.27 eV by which such a contact's cells usually scatter", "chemical_potentials_against_the_elements_eV": {"Si": -0.36, "C": -0.36, "Hf": 0.0}, "cells": [{"contact_face": "(10-11)", "contact_strains_percent": [3.7, -6.4], "area_angstrom2": 53.6, "formula": "C56Hf36Si56", "electron_barrier_eV": 0.33, "hole_barrier_eV": 1.89, "interface_energy_J_per_m2": 0.54, "k_mesh": [6, 4, 1], "largest_force_eV_per_angstrom": 0.086, "relaxation_settled": true, "thickest_mixed_layer_angstrom": 0.0, "contact_atoms": 36, "contact_atoms_over_3.6_angstrom_from_the_semiconductors": 24, "structure_from_the_learned_potential": {"lattice_angstrom": [[-6.157, 0.0, 0.0], [-3.079, -8.707, 0.0], [0.2, 1.446, 36.484]], "species": ["Hf", "Hf", "Hf", "Hf", "Hf", "Hf", "Hf", "Hf", "Hf", "Hf", "Hf", "Hf", "C", "C", "C", "C", "Si", "Si", "Si", "Si", "Si", "Si", "C", "C", "Si", "Si", "C", "C", "C", "C", "C", "C", "Si", "Si", "Si", "Si", "Si", "C", "Si", "C", "Si", "C", "Si", "C", "Si", "C", "Si", "C", "Si", "C", "Si", "C", "Si", "C", "Si", "C", "Si", "C", "Si", "C", "Si", "C", "Si", "C", "Si", "C", "Si", "C", "Si", "C", "Si", "C", "Si", "C", "Si", "C", "Si", "C", "Si", "C", "Si", "C", "Si", "C", "Si", "C", "Si", "C", "Si", "C", "Si", "C", "Si", "C", "Si", "C", "Si", "C", "Si", "C", "Si", "Si", "Si", "Si", "C", "C", "C", "C", "C", "C", "Si", "Si", "C", "C", "Si", "Si", "Si", "Si", "Si", "Si", "C", "C", "C", "C", "Hf", "Hf", "Hf", "Hf", "Hf", "Hf", "Hf", "Hf", "Hf", "Hf", "Hf", "Hf", "Hf", "Hf", "Hf", "Hf", "Hf", "Hf", "Hf", "Hf", "Hf", "Hf", "Hf", "Hf"], "cartesian_positions_angstrom": [[-3.059, -1.007, -14.673], [-7.752, -3.758, -14.525], [-6.152, -0.979, -14.535], [-6.193, -6.648, -14.367], [-4.679, -3.724, -14.341], [-3.105, -6.593, -14.322], [-4.614, -8.401, -12.244], [-7.692, -8.39, -12.236], [-7.696, -5.396, -11.897], [-4.617, -5.436, -11.86], [-6.159, -2.421, -11.809], [-3.085, -2.421, -11.849], [-1.538, -3.297, -10.091], [-4.616, -3.295, -10.088], [-4.616, -7.509, -10.077], [-7.691, -7.512, -10.078], [-3.076, -8.598, -9.975], [-6.152, -8.605, -9.978], [-3.074, -4.399, -9.898], [-6.157, -4.405, -9.896], [-1.539, -2.189, -8.524], [-4.617, -2.19, -8.523], [-3.078, -1.101, -8.509], [-6.156, -1.099, -8.512], [-4.616, -6.534, -8.484], [-7.694, -6.536, -8.485], [-6.155, -5.459, -8.381], [-3.076, -5.46, -8.385], [-1.54, -3.25, -6.947], [-4.615, -3.249, -6.944], [-4.616, -7.636, -6.951], [-7.694, -7.638, -6.952], [-3.077, -8.721, -6.937], [-6.155, -8.722, -6.937], [-6.156, -4.336, -6.893], [-3.078, -4.341, -6.894], [-7.695, -6.538, -5.395], [-6.157, -1.089, -5.394], [-4.617, -6.538, -5.395], [-3.077, -1.091, -5.394], [-4.618, -2.171, -5.389], [-6.156, -5.444, -5.382], [-1.537, -2.172, -5.391], [-3.077, -5.446, -5.38], [-6.157, -4.354, -3.848], [-7.696, -7.619, -3.848], [-3.079, -4.354, -3.848], [-4.618, -7.619, -3.848], [-3.079, 0.0, -3.848], [-4.618, -3.265, -3.848], [0.0, 0.0, -3.848], [-1.539, -3.265, -3.848], [-4.618, -2.177, -2.309], [-6.157, -5.442, -2.309], [-1.539, -2.177, -2.309], [-3.079, -5.442, -2.309], [-4.618, -6.531, -2.309], [-3.079, -1.088, -2.309], [-7.696, -6.531, -2.309], [-6.157, -1.088, -2.309], [-3.079, 0.0, -0.77], [-4.618, -3.265, -0.77], [0.0, 0.0, -0.77], [-1.539, -3.265, -0.77], [-3.079, -4.354, -0.77], [-4.618, -7.619, -0.77], [-6.157, -4.354, -0.77], [-7.696, -7.619, -0.77], [-4.618, -6.531, 0.77], [-3.079, -1.088, 0.77], [-7.696, -6.531, 0.77], [-6.157, -1.088, 0.77], [-1.539, -2.177, 0.77], [-3.079, -5.442, 0.77], [-4.618, -2.177, 0.77], [-6.157, -5.442, 0.77], [-3.079, -4.354, 2.309], [-4.618, -7.619, 2.309], [-6.157, -4.354, 2.309], [-7.696, -7.619, 2.309], [0.0, 0.0, 2.309], [-1.539, -3.265, 2.309], [-3.079, 0.0, 2.309], [-4.618, -3.265, 2.309], [-1.539, -2.177, 3.848], [-3.079, -5.442, 3.848], [-4.618, -2.177, 3.848], [-6.157, -5.442, 3.848], [-7.696, -6.531, 3.848], [-6.157, -1.088, 3.848], [-4.618, -6.531, 3.848], [-3.079, -1.088, 3.848], [0.002, 0.004, 5.391], [-1.537, -3.269, 5.38], [-3.077, 0.002, 5.393], [-4.616, -3.268, 5.38], [-6.155, -4.361, 5.395], [-7.694, -7.621, 5.392], [-3.077, -4.361, 5.394], [-4.616, -7.622, 5.392], [-1.538, -2.165, 6.895], [-4.617, -2.168, 6.897], [-7.695, -6.544, 6.936], [-4.616, -6.546, 6.937], [-3.078, -5.461, 6.947], [-6.155, -5.461, 6.951], [-6.156, -1.078, 6.943], [-3.078, -1.077, 6.949], [-1.54, -3.283, 8.387], [-4.617, -3.283, 8.392], [-3.077, -4.361, 8.483], [-6.155, -4.36, 8.488], [-7.696, -7.635, 8.5], [-4.614, -7.638, 8.504], [-3.082, -0.015, 8.526], [-6.156, -0.019, 8.52], [-1.563, -2.226, 9.902], [-4.625, -2.212, 9.903], [-7.675, -6.447, 9.974], [-4.597, -6.435, 9.966], [-3.058, -5.346, 10.064], [-6.141, -5.351, 10.074], [-3.094, -1.119, 10.094], [-6.166, -1.117, 10.091], [-1.551, -0.237, 11.788], [-6.19, -3.341, 11.806], [-4.65, -0.225, 11.897], [-3.134, -3.121, 11.963], [-3.027, -6.134, 12.216], [-6.098, -6.294, 12.216], [-4.723, -4.614, 14.326], [-6.075, -1.796, 14.337], [-4.092, -7.709, 14.546], [-7.813, -4.28, 14.395], [-3.016, -1.313, 14.501], [-7.234, -7.169, 14.794], [-4.303, -3.008, 16.944], [-5.289, -0.185, 16.848], [-3.08, -5.933, 16.865], [-7.453, -2.419, 17.056], [-5.376, -8.205, 17.197], [-6.2, -5.289, 17.093], [-2.618, -4.115, 19.316], [-3.363, -1.299, 19.405], [-7.505, -6.932, 19.446], [-5.732, -3.526, 19.57], [-6.517, -0.625, 19.419], [-4.469, -6.471, 19.617]]}, "structure_relaxed_in_r2scan": {"lattice_angstrom": [[-6.157, 0.0, 0.0], [-3.079, -8.707, 0.0], [0.035, 1.06, 36.45]], "species": ["Hf", "Hf", "Hf", "Hf", "Hf", "Hf", "Hf", "Hf", "Hf", "Hf", "Hf", "Hf", "C", "C", "C", "C", "Si", "Si", "Si", "Si", "Si", "Si", "C", "C", "Si", "Si", "C", "C", "C", "C", "C", "C", "Si", "Si", "Si", "Si", "Si", "C", "Si", "C", "Si", "C", "Si", "C", "Si", "C", "Si", "C", "Si", "C", "Si", "C", "Si", "C", "Si", "C", "Si", "C", "Si", "C", "Si", "C", "Si", "C", "Si", "C", "Si", "C", "Si", "C", "Si", "C", "Si", "C", "Si", "C", "Si", "C", "Si", "C", "Si", "C", "Si", "C", "Si", "C", "Si", "C", "Si", "C", "Si", "C", "Si", "C", "Si", "C", "Si", "C", "Si", "C", "Si", "Si", "Si", "Si", "C", "C", "C", "C", "C", "C", "Si", "Si", "C", "C", "Si", "Si", "Si", "Si", "Si", "Si", "C", "C", "C", "C", "Hf", "Hf", "Hf", "Hf", "Hf", "Hf", "Hf", "Hf", "Hf", "Hf", "Hf", "Hf", "Hf", "Hf", "Hf", "Hf", "Hf", "Hf", "Hf", "Hf", "Hf", "Hf", "Hf", "Hf"], "cartesian_positions_angstrom": [[-3.106, -0.947, -14.564], [-7.726, -3.714, -14.452], [-6.184, -0.947, -14.562], [-6.172, -6.618, -14.347], [-4.647, -3.717, -14.451], [-3.095, -6.618, -14.347], [-4.626, -8.392, -12.201], [-7.705, -8.39, -12.201], [-7.689, -5.419, -11.894], [-4.61, -5.423, -11.893], [-6.164, -2.387, -11.883], [-3.085, -2.389, -11.89], [-1.537, -3.291, -10.111], [-4.615, -3.291, -10.112], [-4.621, -7.497, -10.083], [-7.7, -7.497, -10.083], [-3.082, -8.62, -9.98], [-6.16, -8.62, -9.981], [-3.075, -4.392, -9.912], [-6.154, -4.393, -9.912], [-1.539, -2.196, -8.53], [-4.617, -2.195, -8.529], [-3.078, -1.101, -8.504], [-6.157, -1.102, -8.504], [-4.618, -6.527, -8.485], [-7.697, -6.527, -8.485], [-6.157, -5.448, -8.392], [-3.079, -5.448, -8.392], [-1.54, -3.25, -6.943], [-4.618, -3.25, -6.943], [-4.618, -7.633, -6.949], [-7.696, -7.633, -6.949], [-3.078, -8.722, -6.939], [-6.157, -8.722, -6.94], [-6.158, -4.341, -6.898], [-3.079, -4.341, -6.898], [-7.696, -6.537, -5.396], [-6.157, -1.087, -5.39], [-4.618, -6.537, -5.396], [-3.079, -1.087, -5.39], [-4.618, -2.172, -5.393], [-6.157, -5.444, -5.378], [-1.539, -2.172, -5.393], [-3.079, -5.444, -5.378], [-6.157, -4.354, -3.848], [-7.696, -7.619, -3.848], [-3.079, -4.354, -3.848], [-4.618, -7.619, -3.848], [-3.079, 0.0, -3.848], [-4.618, -3.265, -3.848], [0.0, 0.0, -3.848], [-1.539, -3.265, -3.848], [-4.618, -2.177, -2.309], [-6.157, -5.442, -2.309], [-1.539, -2.177, -2.309], [-3.079, -5.442, -2.309], [-4.618, -6.531, -2.309], [-3.079, -1.088, -2.309], [-7.696, -6.531, -2.309], [-6.157, -1.088, -2.309], [-3.079, 0.0, -0.77], [-4.618, -3.265, -0.77], [0.0, 0.0, -0.77], [-1.539, -3.265, -0.77], [-3.079, -4.354, -0.77], [-4.618, -7.619, -0.77], [-6.157, -4.354, -0.77], [-7.696, -7.619, -0.77], [-4.618, -6.531, 0.77], [-3.079, -1.088, 0.77], [-7.696, -6.531, 0.77], [-6.157, -1.088, 0.77], [-1.539, -2.177, 0.77], [-3.079, -5.442, 0.77], [-4.618, -2.177, 0.77], [-6.157, -5.442, 0.77], [-3.079, -4.354, 2.309], [-4.618, -7.619, 2.309], [-6.157, -4.354, 2.309], [-7.696, -7.619, 2.309], [0.0, 0.0, 2.309], [-1.539, -3.265, 2.309], [-3.079, 0.0, 2.309], [-4.618, -3.265, 2.309], [-1.539, -2.177, 3.848], [-3.079, -5.442, 3.848], [-4.618, -2.177, 3.848], [-6.157, -5.442, 3.848], [-7.696, -6.531, 3.848], [-6.157, -1.088, 3.848], [-4.618, -6.531, 3.848], [-3.079, -1.088, 3.848], [0.006, 0.006, 5.393], [-1.533, -3.267, 5.377], [-3.072, 0.006, 5.393], [-4.611, -3.268, 5.377], [-6.151, -4.361, 5.396], [-7.69, -7.617, 5.392], [-3.072, -4.361, 5.396], [-4.612, -7.616, 5.392], [-1.527, -2.162, 6.894], [-4.606, -2.162, 6.894], [-7.684, -6.544, 6.942], [-4.606, -6.544, 6.942], [-3.067, -5.456, 6.951], [-6.145, -5.456, 6.951], [-6.145, -1.071, 6.944], [-3.067, -1.071, 6.944], [-1.522, -3.271, 8.383], [-4.601, -3.271, 8.384], [-3.062, -4.35, 8.487], [-6.14, -4.35, 8.487], [-7.68, -7.627, 8.511], [-4.601, -7.628, 8.512], [-3.062, -0.014, 8.532], [-6.14, -0.014, 8.532], [-1.519, -2.204, 9.891], [-4.596, -2.201, 9.892], [-7.675, -6.437, 9.993], [-4.598, -6.434, 9.992], [-3.057, -5.312, 10.093], [-6.136, -5.314, 10.093], [-3.058, -1.116, 10.111], [-6.136, -1.115, 10.112], [-1.515, -0.182, 11.885], [-6.131, -3.242, 11.829], [-4.595, -0.184, 11.906], [-3.053, -3.221, 11.841], [-3.057, -6.202, 12.22], [-6.135, -6.214, 12.223], [-4.617, -4.312, 14.335], [-6.164, -1.512, 14.376], [-4.626, -7.475, 14.682], [-7.695, -4.299, 14.338], [-3.086, -1.488, 14.382], [-7.709, -7.467, 14.689], [-4.615, -2.774, 17.046], [-6.158, 0.076, 17.019], [-3.081, -5.619, 16.814], [-7.695, -2.774, 17.047], [-6.158, -8.63, 17.022], [-6.159, -5.616, 16.812], [-3.08, -4.266, 19.457], [-3.071, -1.365, 19.468], [-7.697, -7.046, 19.445], [-6.158, -4.263, 19.458], [-6.149, -1.363, 19.469], [-4.619, -7.039, 19.457]]}}], "notes_on_the_results": {"notes": ["in cell 1 the thin contact has sheared, changed its structure or lost its order, as most atoms in its middle have left its crystal's sites, and the interface energy includes what that gained"]}, "run_times": ["structure search with the learned potential PET-MAD (148 atoms): 1,111 s on 16 vCPUs (AMD EPYC).", "r²SCAN relaxation in our DFT code (148 atoms): 577 s on 16 vCPUs (Intel Xeon).", "r²SCAN single point in our DFT code (148 atoms): 1,512 s on 16 vCPUs (Intel Xeon)."]}